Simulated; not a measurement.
{"series": "AlN with 16 Mg on cation sites and 8 X on cation sites, in a cell of 48 formula units, stress-free", "what_changes": "the element X", "about": "These values are gathered from the members' own records, and the series may have further members that aren't given here. A pair of members is compared in the methods that have both. The methods disagree on it if two put it in opposite orders, each by more than any stated margin, and it's otherwise too close to tell if one is within that margin. Signs are counted likewise. A percentage is null where the mean size is within the margin. Agreement between methods doesn't show that they're right.", "quantities": [{"quantity": "the rock salt phase's energy over the wurtzite phase's, in meV per formula unit", "methods_and_checks": ["DFT, from structures that the learned potential PET-MAD proposed. Each semilocal functional has its own relaxations, and any other method is a single point on those of r²SCAN+rVV10. Rock salt's cations are always quasi-random. The nearest checks against measurements follow, for r²SCAN+rVV10. The dopant's share past which rock salt is lower than wurtzite, against where it first appears in films: 33% off on 4 values (mark 25%). This missed our marks. It's 49% against 35 to 40% in AlScN, 37% against 58% in ZnMgO, and 19% against 30% in AlCrN."], "members": [{"member": "Ta", "note": "The wurtzite phase isn't kept in LDA.", "r²SCAN+rVV10": 2.7, "r²SCAN": 48.0, "PBEsol": -52.6, "HSE06": 14.0}, {"member": "V", "r²SCAN+rVV10": 46.1, "r²SCAN": 88.7, "PBEsol": -10.2, "LDA": -39.9, "HSE06": 75.6}], "agreement": {"margin": 2.0, "all methods": {"on_each_member's_sign": {"agree": 0, "disagree": 2}, "on_each_pair's_order": {"agree": 1, "disagree": 0}}, "r²SCAN against r²SCAN+rVV10": {"on_each_member's_sign": {"agree": 2, "disagree": 0}, "on_each_pair's_order": {"agree": 1, "disagree": 0}, "mean_difference": 44.0, "mean_absolute_difference_as_percent_of_the_mean_size": 180.1, "mean_absolute_difference_in_changes_between_members_as_percent_of_their_mean_size": 6.2}, "PBEsol against r²SCAN+rVV10": {"on_each_member's_sign": {"agree": 0, "disagree": 2}, "on_each_pair's_order": {"agree": 1, "disagree": 0}, "mean_difference": -55.8, "mean_absolute_difference_as_percent_of_the_mean_size": 228.7, "mean_absolute_difference_in_changes_between_members_as_percent_of_their_mean_size": 2.3}, "HSE06 against r²SCAN+rVV10": {"on_each_member's_sign": {"agree": 2, "disagree": 0}, "on_each_pair's_order": {"agree": 1, "disagree": 0}, "mean_difference": 20.4, "mean_absolute_difference_as_percent_of_the_mean_size": 83.6, "mean_absolute_difference_in_changes_between_members_as_percent_of_their_mean_size": 41.9}}}, {"quantity": "the wurtzite phase's gap, in eV", "methods_and_checks": ["DFT, from structures that the learned potential PET-MAD proposed. Each semilocal functional has its own relaxations, and any other method is a single point on those of r²SCAN+rVV10. The gap counts a defect's level. The nearest checks against measurements follow. The HSE06 gap, against AlScN, AlBN, AlYN and ZnMgO films: 12% off on 13 values (mark 10%); the changes are 39% off; 7 of 8 go the right way. This missed our marks."], "members": [{"member": "Ta", "note": "The wurtzite phase isn't kept in LDA.", "r²SCAN+rVV10": 1.83, "r²SCAN": 1.82, "PBEsol": 1.58, "HSE06": 2.65}, {"member": "V", "r²SCAN+rVV10": 0.68, "r²SCAN": 0.67, "PBEsol": 0.59, "LDA": 0.59, "HSE06": 1.5}], "agreement": {"margin": 0.03, "all methods": {"on_each_member's_sign": {"agree": 2, "disagree": 0}, "on_each_pair's_order": {"agree": 1, "disagree": 0}}, "r²SCAN against r²SCAN+rVV10": {"on_each_member's_sign": {"agree": 2, "disagree": 0}, "on_each_pair's_order": {"agree": 1, "disagree": 0}, "mean_difference": -0.01, "mean_absolute_difference_as_percent_of_the_mean_size": 0.8, "mean_absolute_difference_in_changes_between_members_as_percent_of_their_mean_size": 0.0}, "PBEsol against r²SCAN+rVV10": {"on_each_member's_sign": {"agree": 2, "disagree": 0}, "on_each_pair's_order": {"agree": 1, "disagree": 0}, "mean_difference": -0.17, "mean_absolute_difference_as_percent_of_the_mean_size": 13.5, "mean_absolute_difference_in_changes_between_members_as_percent_of_their_mean_size": 13.9}, "HSE06 against r²SCAN+rVV10": {"on_each_member's_sign": {"agree": 2, "disagree": 0}, "on_each_pair's_order": {"agree": 1, "disagree": 0}, "mean_difference": 0.82, "mean_absolute_difference_as_percent_of_the_mean_size": 65.3, "mean_absolute_difference_in_changes_between_members_as_percent_of_their_mean_size": 0.0}}}]}